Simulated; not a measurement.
{"formula": "Y6Co2Pt", "space_group": "Immm", "property": "orbital make-up of the electronic states", "method": {"name": "r²SCAN, with Löwdin's projections of the states", "program": "our DFT code", "known_error": "In our tests on 61 crystals, our DFT code and VASP agreed within 0.05 eV on a centre and 1 point on a share nine times in ten, but another choice of orbitals often changes a share by 10 to 60% of itself, and typically moves a centre by 0.1 eV, or by 0.3 for an early metal's d and 0.7 for a metal's p."}, "notes": ["Our DFT code projects the states on free atoms' orbitals, made orthogonal by Löwdin's method, and our own script averages over energy, so counts and shares are approximate.", "A shell's centre is the mean energy of the middle 80% of its filled states, over all its element's atoms, and its marks are the means around their 10% and 90% points. Its count includes its share of the bonds, so a formally empty shell has one too.", "Energies are from the Fermi level, and states are counted down to −12 eV, or −17 for Y 4d. A shell may have gaps between its marks, so its centre is a mean and needn't be a level. Weight in a distant band can pull a mark far out, and the centre too.", "Densities of states are of both spins, and are converged to about 5%, except beside narrow peaks and in dips. Those at the Fermi level are averaged over about 0.1 eV, so beside a steep edge they take in its tail.", "The rest of the states lies in shells that aren't named, such as most elements' outer s, or in no orbital, as between the atoms. Most metals' empty p shells aren't projected on, so their neighbours' counts and shares take in part of that weight.", "The d shell of Y is wide enough to take in part of the neighbours' states, so its weight in the filled states and at the Fermi level can be too high.", "These states are calculated without spin–orbit coupling, which would split Pt 5d.", "The remaining notes are on the crystal's structure and ground state.", "r²SCAN puts the magnetic metals Cr, Fe and Co too low in energy beside many of their compounds, so one that has been made can seem unstable, most of all where that element is among its competing phases.", "r²SCAN can give a metal moments that are too large, or that the real one lacks, and can choose the wrong order."], "structure": {"cell": {"a": 9.553, "b": 9.39, "c": 9.642}, "sites": [["Y", "8l", 0, 0.1827, 0.1694], ["Y", "8m", 0.3153, 0, 0.2533], ["Y", "8n", 0.3247, 0.2682, 0], ["Co", "4e", 0.1683, 0, 0], ["Co", "4i", 0, 0, 0.3899], ["Pt", "2b", 0, 0.5, 0.5], ["Pt", "2d", 0.5, 0, 0.5]], "relaxed_in": "r²SCAN", "starting_structure": "a calculated one from the Alexandria database"}, "values": {"filled_shells": {"Y 4d": {"electrons_per_atom": 2.1, "centre_eV": -1.59, "lower_mark_eV": -3.6, "upper_mark_eV": -0.3}, "Co 3d": {"electrons_per_atom": 7.9, "centre_eV": -1.79, "lower_mark_eV": -2.9, "upper_mark_eV": -0.7}, "Pt 5d": {"electrons_per_atom": 9.0, "centre_eV": -3.44, "lower_mark_eV": -3.8, "upper_mark_eV": -2.6}}, "states_at_the_fermi_level_per_eV_per_atom": 0.81, "mean_states_per_eV_per_atom_in_ranges_from_the_fermi_level": {"−1.5 to 0 eV": 1.04, "−0.3 to 0 eV": 0.82, "0 to 0.3 eV": 0.87, "0 to 1.5 eV": 0.98}, "shares_at_the_fermi_level_percent": {"Y 4d": 66, "Co 3d": 15, "Pt 5d": 1, "the rest": 17}, "states_at_the_fermi_level_per_eV_per_atom_of_its_element": {"Y 4d": 0.81, "Co 3d": 0.56, "Pt 5d": 0.11}}, "ground_state": {"method": "r²SCAN", "program": "our DFT code", "energy_above_hull_meV_per_atom": 55, "magnetic_order": "ferrimagnetic", "kind_of_order_is_decided_in_this_method": false}, "notes_on_the_results": {"notes": ["Within 1.5 eV of the Fermi level the density of states, per eV and atom and averaged over about 0.1 eV, is highest (1.63) at −1.10 eV. It stays above half of that from −2.63 to −0.93 eV, which reaches beyond those 1.5 eV. Within 1.5 eV of the Fermi level it is lowest (0.64) at +0.55 eV."]}, "run_times": {"this_property": ["Our DFT code, r²SCAN single point with density of states (18 atoms, 6×6×6 k-mesh, 10×10×10 k-mesh for the density of states, spin-polarised): 6.1 min on 16 vCPUs (Intel Xeon)."]}}